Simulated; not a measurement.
{"fragment": "B2", "formula": "B2", "face": "tetragonal MoSi₂(112)", "about": "Part of a survey of atoms and small clusters of C, B, Si and P, some with N or O, which a precursor or co-reactant might leave in the thermal atomic layer deposition of MoSi2 on itself. The slab was cut from the crystal at rev-vdW-DF2's lattice (a = 3.215, c = 7.867 Å), and is 8.3 Å thick, with its lowest 57% of atoms held and Si outermost. In rev-vdW-DF2 it had the lowest surface energy of 19 endings of 9 low-index faces that aren't polar, each in its smallest cell, at chemical potentials midway between those of the film's equilibria with its two neighbouring solids. In rev-vdW-DF2's tests of this slab with Cl, CO and an adatom, a finer k-mesh than the energies' moved an energy of adsorption by up to 0.02 eV (1.8%), a wider cell (where the site was the same) by 0.03 eV (2.3%), and more held layers by 0.09 eV (7.4%), where the percentages are of those energies' mean size. Its outer atoms shift off their symmetric places, in patterns that lie within 0.02 eV a cell of one another. The film is taken to be this form of the crystal, though it may grow in another, or be amorphous.", "method": "Plane-wave PAW DFT. rev-vdW-DF2 made the structures and vibrations, from starts that learned potentials proposed, and r²SCAN+rVV10, optB88-vdW and RPBE are single points on those structures. optB88-vdW is close kin to rev-vdW-DF2, so their agreement shows little, and RPBE has no dispersion, so it binds large fragments too weakly. A star marks what is adsorbed. Each fragment is alone in its cell on a clean face, where a film that grows is crowded and rough. Energies are electronic, with no zero-point energy unless they say so. The slab is Mo24Si60, with its lowest 48 atoms held, in a cell of 1.24 nm² by 22.5 Å, with a dipole correction. Its k-mesh is 2×2 shifted for structures and 3×3 for energies, which are extrapolated from a Gaussian smearing of 0.2 eV. Each energy had a search for lower electronic states. rev-vdW-DF2's also tested for a magnet, and the other methods have spin only where it found one. Free molecules and solids were relaxed in rev-vdW-DF2 too, in cells and meshes of their own, and each method has one cutoff for them and the slab. Atoms count as bonded within 1.22 times the sum of their covalent radii plus 0.1 Å, and hollows of different stacking aren't told apart. Wavenumbers are with the slab held still, so by the reduced mass the stretch of a bond to one of its atoms is too low, by up to about half where that atom is much the lighter.", "search": "The learned potential PET-MAD relaxed 40 starts, which were made by docking it at random sites. It then tried 16 changes to the lowest. Another learned potential relaxed 48 more starts. DFT relaxed 4 of the proposed structures.", "known_errors": ["Against 9 binding energies of H, O and small molecules on Ru, Rh and Ir, derived from measurements, the mean absolute error was 0.33 eV (29% of the mean size) in rev-vdW-DF2, 0.49 (43%) in r²SCAN+rVV10, 0.33 (29%) in optB88-vdW and 0.29 (25%) in RPBE. In rev-vdW-DF2, all of them were too strong. RPBE's error is mostly that of NH₃ and two alkanes, which it binds too weakly or not at all. In rev-vdW-DF2, 7 differences between them of over 0.2 eV (0.61 on average) were 25% off, and 100% had the right sign. So rev-vdW-DF2 missed our pass mark (0.2 eV and 25%, with differences under 50% off and 85% right in sign). Trends between faces are barely tested. No measured case had a halogen, a precursor or a large ligand, or was on Mo or a compound.", "No measured case had B, Si, P, a bare cluster or a C–C scission, and the error in an energy of formation grows with each atom.", "A random 75 early fragments were searched again, about three times as hard and from another seed. In rev-vdW-DF2 that found a state over 0.1 eV lower (3% of a mean formation energy) in 6 of them, by at most 0.8 eV. The larger ones among them had had about 50 to 65 starts on PET-MAD, where later ones have 112."], "formation_energy_eV": {"reaction": "2 BH3(g) → B2* + 3 H2(g)", "rev-vdW-DF2": -1.08, "r²SCAN+rVV10": -1.05, "optB88-vdW": -0.91, "RPBE": -0.68, "range": "0.40 eV, 43% of their mean size (0.17 eV without RPBE)", "signs": "agree"}, "formation_energy_per_atom_eV": {"rev-vdW-DF2": -0.54, "r²SCAN+rVV10": -0.53, "optB88-vdW": -0.45, "RPBE": -0.34}, "in_rev-vdW-DF2": {"bonded": "B to 1 Mo and 1 Si; B to 1 Mo and 2 Si", "bonds_to_the_slab_Å": {"B1–Si(s)": [1.92], "B1–Mo(s)": [2.34], "B2–Si(s)": [1.96, 1.99], "B2–Mo(s)": [2.43]}, "own_bonds_Å": {"B1–B2": 1.58}, "bader_charge_e": -1.75, "bader_charges_e": {"B1": -0.99, "B2": -0.75}, "work_function_eV": {"clean": 4.58, "with_it": 4.84}, "d_band_centre_of_the_bonded_atoms_when_clean_eV": -0.28, "largest_move_of_a_slab_atom_Å": 0.52, "wavenumbers_cm-1": "238 351 439 534 601 1135", "poses_and_their_eV_above_it_on_the_structures_mesh": [["B to 1 Mo and 1 Si; B to 1 Mo and 2 Si", 0.0], ["B to 1 Mo and 3 Si (×2)", 0.3], ["B to 1 Mo and 3 Si (×2)", 0.32], ["B to 1 Mo and 2 Si; B to 3 Mo and 4 Si", 0.38]], "structure_Å": "B1 0.00 0.00 0.98; B2 0.90 1.29 0.86; Mo(s) 0.87 0.00 -1.19; Si(s) -0.96 -1.44 0.15; Si(s) -0.09 2.49 -0.37; Si(s) 2.74 1.49 0.20"}, "run_times": ["a search for a fragment's poses with the learned potential PET-MAD (86 atoms): 182 s on 16 vCPUs (AMD EPYC).", "relaxations with a learned potential, and not DFT (86 atoms): 7 s on one shared H100.", "rev-vdW-DF2 relaxation of a slab, 5 runs (84 to 86 atoms): 23 to 249 s each on 16 vCPUs (AMD EPYC, Intel Xeon).", "rev-vdW-DF2 single point on a slab, with a search for lower electronic states, 3 runs (84 to 86 atoms): 14 to 255 s each on 16 vCPUs (AMD EPYC).", "r²SCAN+rVV10 single point on a slab, with a search for lower electronic states, 2 runs (84 to 86 atoms): 67 to 305 s each on 16 vCPUs (AMD EPYC, Intel Xeon).", "optB88-vdW single point on a slab, with a search for lower electronic states, 2 runs (84 to 86 atoms): 34 to 36 s each on 16 vCPUs (AMD EPYC).", "RPBE single point on a slab, with a search for lower electronic states, 2 runs (84 to 86 atoms): 15 to 41 s each on 16 vCPUs (AMD EPYC, Intel Xeon).", "rev-vdW-DF2 force constants of an adsorbate by finite differences in the DFT code (86 atoms): 155 s on 16 vCPUs (AMD EPYC)."]}